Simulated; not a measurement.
{"formula": "NiFeSe2", "space_group": "P-4m2", "property": "band gap", "method": {"name": "HSE06, without phonons or spin–orbit coupling", "program": "dft", "known_error": "In our tests on 44 magnetic insulators of 3d metals, HSE06 missed the measured gap, mostly an edge of absorption, by 0.7 eV on average, and was usually too wide."}, "notes": ["Whether the gap is direct is judged in the zone of the magnetic cell, which is 4 times as large as the crystal's primitive cell and folds its bands.", "HSE06 can open a false gap in a magnetic chalcogenide, pnictide or intermetallic compound of V, Cr, Fe, Co or Ni that is really a metal, or make a real gap far too wide: in one of our tests three times the measured one.", "The remaining notes are on the crystal's structure and ground state.", "Without a U, r²SCAN+rVV10 can turn an insulating sulfide or selenide with moments into a metal, as r²SCAN did GaV₄S₈ in our tests, though most such metals had no gap in HSE06 either.", "r²SCAN+rVV10 can give a metal moments that are too large, or that the real one lacks, and can choose the wrong order."], "caution": "The crystal's structure or ground state is in some doubt; see the notes after the results.", "values": {"band_gap_eV": 1.03, "gap_type": "direct", "least_direct_gap_eV": 1.03}, "structure": {"cell": {"a": 3.73, "c": 5.526}, "sites": [["Ni", "1a", 0, 0, 0], ["Fe", "1b", 0.5, 0.5, 0], ["Se", "2g", 0, 0.5, 0.2671]], "relaxed_in": "r²SCAN+rVV10", "starting_structure": "a calculated one from the Alexandria database"}, "ground_state": {"method": "r²SCAN+rVV10", "program": "dft", "energy_above_hull_meV_per_atom": 31, "band_gap_eV": 0.0, "magnetic_order": "antiferromagnetic"}, "notes_on_the_results": {"notes": ["The structure was relaxed as a metal's, since r²SCAN+rVV10 leaves it no gap.", "The remaining notes are on the crystal's structure and ground state.", "The crystal's relaxation began in space group Pm with 4 atoms in the primitive cell, and ended within 0.03 Å of the higher symmetry of space group P-4m2.", "In its magnetic order, a distortion shifts atoms by up to 0.02 Å, which is averaged out in the structure that is given."]}, "run_times": {"this_property": ["HSE06 single point with band energies (16 atoms, 50 k-points, bands at 10 k-points, spin-polarised): 2.2 min on 16 vCPUs (AMD EPYC)."]}}